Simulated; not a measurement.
{"formula": "Cs4Ag3CaF12", "space_group": "Im-3m", "property": "magnetic ground state among collinear orders", "method": {"name": "r²SCAN", "program": "dft", "known_error": "On oxides and halides that come out as metals without a U in our tests, it told rightly whether a magnet has a net moment or is an antiferromagnet in 25 of 44, and gave moments to 32 of 38 that have no magnetic order. Its competing phases and elements may have used any of our builds. Put on one zero, their energies agreed within 0.13 meV per atom in nine of ten, but about one magnetic run in fifty ended in another state."}, "notes": ["The moments are spins alone, and a site's is that within a sphere whose radius is about 0.4 of its atom's shortest bond.", "A label such as F1 counts that element's sites, in the structure's order.", "Without a U, r²SCAN can turn an insulating oxide or halide with moments into a metal.", "r²SCAN can give a metal moments that are too large, or that the real one lacks, and can choose the wrong order."], "caution": "Some of these results are doubtful; see the notes after them.", "values": {"magnetic_order": "antiferromagnetic", "kind_of_order_is_decided_in_this_method": true, "net_moment_μB_per_formula_unit": 0.0, "site_moments_μB": {"Ag": [0.56, -0.56, 0.0], "F1": [0.12, -0.12, 0.09, -0.09], "F2": [0.08, -0.08, 0.0]}, "list_of_orders": [{"order": "spins opposed in 1/3 of the Ag–Ag pairs at 4.45 Å and half at 6.30 Å", "energy_meV_per_magnetic_atom": -14.3}, {"order": "parallel spins (0.6 μB on Ag)", "energy_meV_per_magnetic_atom": 0}, {"order": "spins opposed in 1/3 of the Ag–Ag pairs at 4.45 Å and 2/3 at 6.30 Å", "energy_meV_per_magnetic_atom": 23}, {"order": "spins opposed in 2/3 of the Ag–Ag pairs at 4.45 Å and 2/3 at 6.30 Å (0.3 μB on Ag)", "energy_meV_per_magnetic_atom": 52}]}, "structure": {"cell": {"a": 8.91}, "sites": [["Cs", "8c", 0.25, 0.25, 0.25], ["Ag", "6b", 0, 0.5, 0.5], ["Ca", "2a", 0, 0, 0], ["F", "12d", 0.25, 0, 0.5], ["F", "12e", 0.2517, 0, 0]], "relaxed_in": "r²SCAN", "starting_structure": "a calculated one from the Alexandria database"}, "ground_state": {"method": "r²SCAN", "program": "dft", "energy_above_hull_meV_per_atom": 30}, "notes_on_the_results": {"notes": ["By their coarse meshes of k-points, the list's energies can be several meV off.", "Spins are parallel out to 4.46 Å, and opposed in half of the Ag–Ag pairs at 6.30 Å and in half at 7.72 Å. The spins form alternating (110) layers, 6.3 Å apart. The pairs that F bridges at over 140° are Ag–F–Ag at 4.46 Å (180°), all parallel.", "This is the lowest state found from six collinear starts. The list's distances and energies, per magnetic atom, are from rougher runs with fewer k-points, on the structure relaxed from parallel spins. The order that ends lowest has none at 4.45 Å and half at 6.30 Å opposed. With the two compared states relaxed and with the full k-points, this state lies 8.7 meV per magnetic atom below parallel spins. The list leaves out the state without moments, which lies at +66. The atoms that count as magnetic here are 2/3 of the Ag.", "In its magnetic order, a distortion strains the crystal by up to 1.8% and shifts atoms by up to 0.07 Å, which is averaged out in the structure that is given. Before that averaging, 1/3 of Ag has 6 F (4 at 2.22 and 2 at 2.32 Å) and 2/3 has 6 F (2 at 2.16, 2 at 2.19 and 2 at 2.27 Å).", "The ground state's Fermi level lies about 0.8 eV below a gap of about 3.8 eV, with 6 holes between them for every 40 atoms."]}}